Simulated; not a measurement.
{"formula": "MgFe6Ga6", "space_group": "Immm", "property": "electric field gradients and quadrupole couplings", "method": {"name": "r²SCAN", "program": "dft", "known_error": "In our tests on 74 crystals, none a known magnet or with a U, 83 quadrupole couplings lay typically 10% from the measured ones, but small ones can be far off, and in four salts with nearly degenerate d orbitals Fe's Mössbauer splittings were mostly 1.6 to 3 times too large."}, "notes": ["The gradients are for atoms at rest. Vzz is the tensor's principal value of largest size. A coupling is the size of eQVzz/h, for the isotope's tabulated quadrupole moment Q (Stone, IAEA, INDC(NDS)-0833, 2021). A site's number counts its element's sites in the structure's order.", "The gradients are those of the magnetic state, whose order, uneven filling of the orbitals or slight distortion can give a site a gradient or an asymmetry that the structure's symmetry forbids. Where it makes a site's atoms differ, the largest is given. An NQR line leaves out the hyperfine field of that order, which would split it.", "The remaining notes are on the crystal's structure and ground state.", "r²SCAN can give a metal moments that are too large, or that the real one lacks, and can choose the wrong order."], "caution": "Some of these results are doubtful; see the notes after them.", "values": {"sites": {"Mg": {"Vzz_1e21_V_per_m2": -0.5, "asymmetry": 0.6, "isotope": "25Mg", "quadrupole_coupling_size_MHz": 2.4, "highest_NQR_line_MHz": 0.678}, "Fe1": {"Vzz_1e21_V_per_m2": -7.32, "asymmetry": 0.28}, "Fe2": {"Vzz_1e21_V_per_m2": -6.99, "asymmetry": 0.27}, "Ga1": {"Vzz_1e21_V_per_m2": 13.8, "asymmetry": 0.04, "Vzz_axis": "along b (towards a neighbouring Mg)", "isotope": "69Ga", "quadrupole_coupling_size_MHz": 56.9, "highest_NQR_line_MHz": 28.5}, "Ga2": {"Vzz_1e21_V_per_m2": -12.2, "asymmetry": 0.36, "Vzz_axis": "along b", "isotope": "69Ga", "quadrupole_coupling_size_MHz": 50.3, "highest_NQR_line_MHz": 25.7}, "Ga3": {"Vzz_1e21_V_per_m2": -12.2, "asymmetry": 0.4, "Vzz_axis": "along b", "isotope": "69Ga", "quadrupole_coupling_size_MHz": 50.3, "highest_NQR_line_MHz": 25.8}}}, "structure": {"cell": {"a": 4.992, "b": 8.463, "c": 8.614}, "sites": [["Mg", "2a", 0, 0, 0], ["Fe", "4h", 0, 0.254, 0.5], ["Fe", "8k", 0.25, 0.25, 0.25], ["Ga", "4g", 0, 0.3148, 0], ["Ga", "4i", 0, 0, 0.3401], ["Ga", "4j", 0.5, 0, 0.1763]], "relaxed_in": "r²SCAN", "starting_structure": "a calculated one, made by putting other elements into a structure from the Materials Project or the Crystallography Open Database and relaxing it with the learned potential PET-OMat"}, "ground_state": {"method": "r²SCAN", "program": "dft", "energy_above_hull_meV_per_atom": 0, "magnetic_order": "antiferromagnetic"}, "notes_on_the_results": {"notes": ["By Löwdin's projections, Ga1's p orbital along the axis of Vzz holds 0.67 electrons, and the two across it 0.90 each on average; Ga2's p orbital along the axis of Vzz holds 1.02 electrons, and the two across it 0.73 each on average; Ga3's p orbital along the axis of Vzz holds 1.04 electrons, and the two across it 0.80 each on average. These counts move charge from anions to cations, so they compare only between sites with like neighbours, and to about 0.03 electron. In our tests such counts followed large changes of a gradient, but not always those of about 10%.", "At Mg, Fe1 and Fe2, a coarser mesh of k-points may change the gradient by up to a quarter, or by 0.04 × 10²¹ V/m² where it is small."]}, "run_times": {"this_property": ["r²SCAN single point with electric field gradients, 2 runs (26 atoms, spin-polarised): 52 s (160 k-points) and 74 s (300 k-points) on 16 vCPUs (AMD EPYC).", "r²SCAN single point (26 atoms, 250 k-points, spin-polarised): 84 s on 16 vCPUs (AMD EPYC).", "Together these used 56 vCPU-minutes."]}}